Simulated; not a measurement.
{"formula": "Ba2CoPdO6", "space_group": "C2/m", "property": "lattice thermal conductivity", "of": {"temperature_K": 300}, "method": {"name": "harmonic phonons by finite displacements in r²SCAN+U", "program": "Our DFT code for the forces and phonopy 4.13 for the interpolation, with our own scripts for the force constants and sums", "known_error": "In our tests of r²SCAN, 11 of 136 crystals with a measured structure had an imaginary mode, and in 7 crystals whose lowest mode was at 20i to 73i cm⁻¹, VASP's lay within 9 cm⁻¹ of it."}, "notes": ["The electrons are smeared by 0.15 eV, which weakens any anomaly that comes from the Fermi surface.", "r²SCAN can invent an imaginary mode in a magnetic metal: in our test it gave a stable ferromagnet (hcp Co) a large one, in two programs.", "The k-points can move a metal's low modes far: in our tests a denser mesh raised one by half in one metal, and made a large imaginary one real in another.", "Wavevectors q are in the reciprocal axes of the conventional cell.", "The remaining notes are on the crystal's structure and ground state.", "r²SCAN+U can choose the wrong magnetic order, or give one to a crystal that really has none.", "With a U, an order of the d orbitals can distort a crystal far more than it really does."], "caution": "Some of these results are doubtful; see the notes after them.", "structure": {"cell": {"a": 9.797, "b": 5.773, "c": 10.165, "beta": 110.43}, "sites": [["Ba", "4i", 0.1218, 0, 0.3747], ["Ba", "4i", 0.2924, 0, 0.8715], ["Co", "2a", 0, 0, 0], ["Co", "2d", 0, 0.5, 0.5], ["Pd", "4i", 0.408, 0, 0.233], ["O", "4i", 0.1971, 0, 0.1127], ["O", "4i", 0.3943, 0, 0.6193], ["O", "8j", 0.0415, 0.2505, 0.8759], ["O", "8j", 0.1199, 0.2783, 0.6264]], "relaxed_in": "r²SCAN+U (U = 2.3 eV on Co)", "starting_structure": "a calculated one from the Alexandria database"}, "values": {"conductivity_W_per_m_K": null}, "ground_state": {"method": "r²SCAN+U", "program": "our DFT code", "energy_above_hull_meV_per_atom": 50, "magnetic_order": "ferrimagnetic", "kind_of_order_is_decided_in_this_method": false}, "notes_on_the_results": {"notes": ["No conductivity was calculated, since the Boltzmann equation needs every phonon to be real.", "The imaginary modes weren't calculated again with more k-points, although too few can make one where the bands are steep.", "There are imaginary modes at 6 of the 6 wavevectors that were calculated. The lowest calculated mode is 431i cm⁻¹ at q = (1, 0, 1/2). It has 95% of its kinetic energy on O. O moves furthest. So the crystal, as calculated, would distort at 0 K.", "Its d or f orbitals are ordered, and how its modes split depends on which of their states the search found.", "The remaining notes are on the crystal's structure and ground state.", "The crystal's relaxation began in space group R-3m with 20 atoms in the primitive cell, and didn't keep that symmetry.", "The magnetic order is undecided, since the lowest states are too close to rank with confidence.", "The crystal comes out as a metal with its U, which suits insulators: a U favours moments, and an order of charges or orbitals that would open a gap can be missed."]}, "run_times": {"this_property": ["Our DFT code, r²SCAN+U single point, 160 runs (spin-polarised): from 50 s (20 atoms, 192 k-points) to 13 min (40 atoms, 96 k-points) on 16 vCPUs, summing to 17 h.", "phonopy, phonon spectrum and thermal properties from given force constants (20 atoms): 2 s on 4 vCPUs (AMD EPYC).", "phonopy, phonon density of states from given force constants (20 atoms): 2 s on 4 vCPUs (AMD EPYC).", "Together these used 276 vCPU-hours."]}}